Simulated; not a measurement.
{"title": "A matched pair for the selective deposition of Co: Co(iPr-amd)₂, with aniline as the inhibitor, on TiN(100) and on SiO₂", "precursor": "Co(iPr-amd)₂ [bis(N,N'-diisopropylacetamidinato)cobalt]", "inhibitor": "aniline", "co-reactant": "H₂ [hydrogen]", "series": ["Selective deposition: Co(iPr-amd)₂ [bis(N,N'-diisopropylacetamidinato)cobalt], after aniline, on two surfaces. The first is each member in turn, and the second is amorphous SiO₂ with 4.1 OH per nm²", "Selective deposition: each precursor, after aniline, on two surfaces. The first is bare TiN(100), and the second is amorphous SiO₂ with 4.1 OH per nm²"], "method": "Plane-wave PAW DFT, on periodic slabs. Learned potentials quenched any glass and proposed the poses and paths, and r²SCAN+rVV10 refined the lowest, so it gives the structures, bond lengths and charges. The other functionals' energies are single points on those structures, with hybrids only where the slab has a gap. A lower pose or path may exist, and only a few sorts of first reaction were searched. On a layer those were up to three sorts at what is left of the surface, and one attack on the inhibitor.", "known_errors": "Such calculations failed our test of whether they predict a measured selectivity. A kinetic rule, which we fixed beforehand, turned their energies into a call of growth on one surface, on the other, or with no selectivity. It was right for 22 of 50 published cases (44%), where always saying “no selectivity” is right for 25. Of the 25 selective cases it got 6 and had 3 backwards, and it called 9 of the other 25 selective. Where all the functionals agreed it was right for 19 of 38. On 24 further cases it got 11, as does that same guess. This tests the slabs, the energies and that rule together, and says nothing of any one energy's accuracy. The simpler comparisons of rates that are given here weren't tested themselves, and neither they nor the methods' agreement should be read as a forecast of whether or where a film grows. Each surface is one small, ideal patch, which is taken to stay as it is. A rate is that of the most reactive site that was found, however scarce, so a face with few such sites can seem as reactive as one with many. Steps, grain boundaries, dirt, later reactions, the precursor's decomposition in the gas and the growth of nuclei are left out, so a ratio of first steps' rates isn't a film's selectivity. This method's transition states missed our check against measurements: r²SCAN+rVV10 put 18 of 19, mostly of small molecules on silicon and metals, lower against the gas than experiments do, and was off by 0.38 eV on average (76% of their mean size, or 3.7 decades in a rate at 250 °C), and rev-vdW-DF2 by 0.30 eV (59%). A second check judged r²SCAN+rVV10's mean errors by pass marks that we fixed beforehand. Its measurements are mostly of small molecules, and its desorptions mostly of weakly bound ones, near 200 K. The 55 free-energy barriers to desorption from metals were 22% off, mostly too high, which passes, but is no better than guessing one value for all (rev-vdW-DF2 was 30% off, mostly too low, and misses). Without Au and Ag r²SCAN+rVV10's error is 32%, which would miss. The 31 on bare oxides and graphite were 18% off, which passes (rev-vdW-DF2 was 29% off, and misses). The 20 prefactors of desorption were 1.5 decades off, mostly too high, which only just passes, but is no better than guessing one value for all. The 16 free-energy barriers to a first reaction on metals were 26% off, mostly too low, which misses (rev-vdW-DF2 was 26% off, mostly too low, and misses). The 14 free-energy barriers to a layer's decomposition on metals were 51% off, mostly too high, which misses, and is no better than guessing one value for all (rev-vdW-DF2 was 50% off, and misses). The worst was four times too high, in a perfect layer that left its fragments no free site, and 3 more layers gave no value. The 10 chances that a precursor reacts at a collision were 4.2 decades off, too high in 8, which misses, and is no better than guessing one value for all (rev-vdW-DF2 was 4.0 decades off, too high in 8, and misses). About half of those references are our estimates from the dose that saturates a face, whereas the calculation is for its best site. The 12 chances that H₂ or CH₄ reacts at a collision with a metal were 1.6 decades off, too high in 12, which passes (rev-vdW-DF2 was 1.0 decades off, too high in 10, and passes). The 43 full layers' densities were 27% off, which misses. On metals the outcome was right for 42 of 43 molecules that react on heating, and 18 of 27 that leave whole, which misses. Another 5 of its slowest cases hadn't ended. No rate was checked for a precursor of Mo, Ru or Hf, on a native oxide, or for any precursor on a layer. The SiO₂ slab isn't in its lowest form. The values here count from the slab as it was prepared, unless they say otherwise.", "definitions": "Energies are electronic ones, in eV, with no zero-point term. A binding energy, a top and a reaction energy count from the surface and the molecule apart, and are negative where they lie lower. A reaction's top is its highest saddle, or what stands in for one, and its products may lie higher still. Its barrier is that top above the whole molecule's bound state, as it's given. No barrier was searched between that state and the gas or a path's start, so the desorption barrier is taken as the binding's size. A reaction's values are those of the site where its path was followed, and its product may lie lower at another. A table of the fastest reaction's rates takes each method's own fastest at each temperature. But on a layer each reaction's way in from the gas was followed too, and gives the top where it's the harder step. A layer's loss counts from the intact layer, with any co-reactant apart. It's that of one of the better-held molecules, so a weaker one may go sooner, and the last ones later. A method that has no value for it is given r²SCAN+rVV10's in the fates. Those and the uptakes are a freshly dosed layer's, before any co-reactant. A star marks what is bound to the surface, and ·H a molecule or ligand that has taken up a hydrogen.", "rates": {"about": "Rates are by transition-state theory, from each named method's energies on r²SCAN+rVV10's structures, with a value for each temperature. The spread is the range of the methods' logarithms. rev-vdW-DF2 and optB88-vdW are close kin, so their agreement shows little. Gases are ideal, with their translation, rigid rotation, symmetry number and spin. Calculated vibrations are r²SCAN+rVV10's harmonic ones, of the whole molecule and of the surface's light atoms that it engages. A small imaginary one counts as real, and any under 50 cm⁻¹ is raised to that. Estimated vibrations come from a rule of ours, which turns a gas's rigid motions into soft vibrations and is fitted to calculated ones, so their prefactors are only typical ones. On 919 calculated states, most of them outside that fit, it misses the free energy's thermal part by 12% on average (about 13-fold in a rate at 280 °C), and by far more with bulky ligands, so it's shifted to match a like calculated state where there is one. For a bulky precursor that is bonded or reacting on an insulator's layer, that shift instead comes from fits of ours to how tightly its structure is held, made on about 4,000 calculated states. With each face left out in turn, they miss those states' thermal part by 5% on average (about threefold in a rate at 250 °C). They're less sure in the most crowded states, and at a top that is no saddle. On a conductor's layer the same fits are used, and are less sure, since they were made on insulators. They're corrected there by half of their mean miss on the clean face, for that precursor or else for others. Every site is taken to cover 0.2 nm², to match the calculated one, to ignore its neighbours and to trap each molecule that strikes it while it's empty. Desorption follows from that by detailed balance. “At once” marks a constant over kT/h, about 10¹³ s⁻¹, where this theory fails and no spread is given. A reaction's rate is how fast an unreacted site is converted for good, if that were its only reaction. A product can fall back until its by-product leaves, or until a further step uses it up, which is assumed to take a second. Only the time that a site spends unreacted is counted, so a rate can exceed that step's. A layer's group that leaves as a molecule counts as lost only once it's in the gas. An H atom that splits off an arriving molecule on a metal is assumed not to return. The rate includes the wait for a molecule, so it can't exceed the collisions, and methods that all reach that limit may still differ on the barrier. Tunnelling, other conformers and a weakly bound molecule's free gliding are left out, so the spread isn't the whole error. These are single steps on an ideal face, and not rates of growth.", "celsius": [150, 250, 350], "pressures_Pa": {"precursor": 10, "inhibitor": 100, "co-reactant": 100}}, "surfaces": {"TiN(100)": {"is": "bare TiN(100)", "work_function_eV": {"r²SCAN+rVV10": 2.78}}, "SiO₂": {"is": "amorphous SiO₂ with 4.1 OH per nm²", "note": "This is one patch of 1.5 nm² of one glass, whose sites differ from each other and from other patches'. It has strained small rings, and hollows about 5 Å deep.", "slab's_band_edges_from_the_vacuum_eV": {"r²SCAN+rVV10": {"highest_filled": -8.15, "lowest_empty": -1.93}, "HSE06-D3(BJ)": {"highest_filled": -9.09, "lowest_empty": -1.75}}}}, "precursor_on_the_clean_surfaces": {"TiN(100)": {"cell": "1.78 nm², 160 atoms before the gas, 3×3 k-points and 510 eV", "doubts": ["Some of these results are doubtful; see the notes after them."], "whole_molecule": {"held_by": "1 bond between its Co and the face's N and 2 bonds between its N and the face's Ti", "shortest_distances_Å": {"its Co to the face's N": 1.92, "its N to the face's Ti": 2.19}, "its_most_stretched_bond": "Co–N, by 33%", "bader_charge_of_the_bound_molecule_e": -0.57, "binding_energy_eV": {"r²SCAN+rVV10": -2.99, "rev-vdW-DF2": -2.87, "optB88-vdW": -3.27, "spread": "0.40 eV (13%)"}, "vibrations": "calculated", "desorption": {"log10_prefactor_per_second_at_250_C": 23.5, "log10_rate_constant_per_second": {"r²SCAN+rVV10": [-11.2, 0.0], "rev-vdW-DF2": [-9.7, -3.3, 1.0], "optB88-vdW": [-14.5, -7.2, -2.3]}}}, "fastest_reaction_by_r²SCAN+rVV10_at_250_C": {"equation": "Co(iPr-amd)₂ → C₁₆H₃₃CoN₄* + H*, by C–H scission, with the H going to the face's N", "doubts": ["Some of these results are doubtful; see the notes after them."], "sort": "scission of one of its C–H bonds at the face's N", "lengths_at_its_top_Å": {"C–H, parting": 1.53, "H–N, forming": 1.21}, "bader_charge_of_the_gas's_atoms_at_its_end_e": -0.88, "reaction_energy_eV": {"r²SCAN+rVV10": -1.68, "rev-vdW-DF2": -1.78, "optB88-vdW": -2.1, "spread": "0.42 eV (25%)"}, "vibrations": "calculated", "log10_prefactor_per_second_at_250_C": 11.4, "notes_on_the_results": {"doubts": ["By r²SCAN+rVV10 at 250 °C its product mostly falls back, so its rate rests on the assumed further step, and would be higher if that is quicker."]}}, "notes_on_the_results": {"doubts": ["The bound molecule has a bond far longer than in the gas (Co–N, by 33%), so it's only loosely called whole."]}}}, "inhibitor_on_the_clean_surfaces": {"TiN(100)": {"cell": "1.16 nm², 104 atoms before the gas, 3×3 k-points and 510 eV", "whole_molecule": {"held_by": "1 bond between its N and the face's Ti", "shortest_distances_Å": {"its N to the face's Ti": 2.37}, "bader_charge_of_the_bound_molecule_e": -0.05, "binding_energy_eV": {"r²SCAN+rVV10": -1.35, "rev-vdW-DF2": -1.16, "optB88-vdW": -1.31, "spread": "0.19 eV (14%)"}, "vibrations": "calculated", "desorption": {"log10_prefactor_per_second_at_250_C": 17.6, "log10_rate_constant_per_second": {"r²SCAN+rVV10": [2.8, 5.7, 7.6], "rev-vdW-DF2": [5.0, 7.5, 9.1], "optB88-vdW": [3.2, 6.0, 7.9], "spread": [2.2, 1.8, 1.5]}}}, "fastest_reaction_by_r²SCAN+rVV10_at_250_C": {"equation": "aniline → NHPh* + H*, by N–H scission, with the H going to the face's N", "doubts": ["Some of these results are doubtful; see the notes after them."], "sort": "scission of its N–H bond at the face's N", "lengths_at_its_top_Å": {"N–H, parting": 1.37, "H–N, forming": 1.25}, "bader_charge_of_the_gas's_atoms_at_its_end_e": -0.31, "reaction_energy_eV": {"r²SCAN+rVV10": -0.71, "rev-vdW-DF2": -0.42, "optB88-vdW": -0.57, "spread": "0.29 eV (41%)"}, "vibrations": "calculated and estimated", "log10_prefactor_per_second_at_250_C": 12.7, "notes_on_the_results": {"doubts": ["By r²SCAN+rVV10 at 250 °C its H could return within a second, so its rate holds only if that H is carried off."]}}, "other_reactions": [{"equation": "aniline → C₆H₆N* + H*, by C–H scission, on the face's metal atoms", "doubts": ["Some of these results are doubtful; see the notes after them."], "r²SCAN+rVV10": {"reaction_energy_eV": -0.55}, "notes_on_the_results": {"doubts": ["Its reaction energy is that of a lower form of the product, to which no way was calculated."]}}, {"equation": "aniline → C₆H₆N* + H*, by C–H scission, with the H going to the face's N", "r²SCAN+rVV10": {"reaction_energy_eV": -0.03}, "notes_on_the_results": {"doubts": ["At 250 °C its product mostly falls back."]}}]}, "SiO₂": {"cell": "1.45 nm², 101 atoms before the gas, 1×1 k-points and 540 eV", "whole_molecule": {"held_by": "1 hydrogen bond between its N and the face's H", "shortest_distances_Å": {"its N to the face's H": 1.73}, "bader_charge_of_the_bound_molecule_e": 0.11, "binding_energy_eV": {"r²SCAN+rVV10": -1.13, "rev-vdW-DF2": -1.03, "optB88-vdW": -1.3, "HSE06-D3(BJ)": -1.16, "ωB97M-V": -1.17, "spread": "0.27 eV (24%)"}, "vibrations": "calculated", "desorption": {"log10_prefactor_per_second_at_250_C": 17.4, "log10_rate_constant_per_second": {"r²SCAN+rVV10": [7.5, 9.0], "rev-vdW-DF2": [6.3, 8.5, 9.9], "optB88-vdW": [5.8, 7.7], "HSE06-D3(BJ)": [7.2, 8.8], "ωB97M-V": [7.1, 8.7]}}}, "fastest_reaction_by_r²SCAN+rVV10_at_250_C": {"equation": "OH* + aniline → NHPh* + H₂O", "doubts": ["Some of these results are doubtful; see the notes after them."], "sort": "condensation of its N–H with the face's O–H group", "lengths_at_its_top_Å": {"N–H, parting": 1.34, "O–H, parting": 1.34, "Si–N, forming": 1.85, "H–O, forming": 1.18}, "desorption_barrier_of_the_by_product_eV": {"r²SCAN+rVV10": 0.5, "rev-vdW-DF2": 0.38, "optB88-vdW": 0.46, "HSE06-D3(BJ)": 0.39}, "vibrations": "calculated", "log10_prefactor_per_second_at_250_C": 11.8, "notes_on_the_results": {"doubts": ["An approximate top stands in for its transition state, so its rate is rough.", "Its top is a saddle that a separate search of ours found, and wasn't converged again here."]}}, "other_reactions": [{"equation": "aniline → NHPh* + H*, by N–H scission, opening one of the face's Si–O bonds", "r²SCAN+rVV10": {"reaction_energy_eV": -0.46}, "notes_on_the_results": {"doubts": ["At 250 °C its product mostly falls back."]}}]}}, "inhibitor_layers": {"TiN(100)": {"form": "a layer of C₆H₆N from aniline, held by N–Ti bonds (aniline → C₆H₆N* + ½ H₂)", "doubts": ["Some of these results are doubtful; see the notes after them."], "molecules_in_the_cell": 8, "height_Å": 6.5, "bonds_to_the_face": {"N–Ti": {"for_each_molecule": 1.0, "mean_Å": 1.97}}, "share_of_the_face_hidden_from_above": 0.92, "widest_opening_from_above_Å": 0.9, "widest_opening_with_one_missing_Å": 2.0, "energy_of_adding_the_first_eV": {"r²SCAN+rVV10": -1.27, "rev-vdW-DF2": -0.99, "optB88-vdW": -1.19, "spread": "0.28 eV (22%)"}, "loss_by_H₂": {"equation": "C₆H₆N* + H₂ → aniline + H*", "note": "In r²SCAN+rVV10 its top is crossed far faster than this, and the rate is set by the escape of what leaves.", "reaction_energy_with_the_by_product_adsorbed_eV": {"r²SCAN+rVV10": -0.02, "rev-vdW-DF2": 0.06, "optB88-vdW": 0.09, "spread": "0.11 eV"}, "reaction_energy_with_the_by_product_in_the_gas_eV": {"r²SCAN+rVV10": 1.66, "rev-vdW-DF2": 1.6, "optB88-vdW": 1.86, "spread": "0.26 eV (16%)"}, "vibrations": "calculated", "log10_rate_per_molecule_per_second": {"r²SCAN+rVV10": [-11.3, -7.4, -4.8], "rev-vdW-DF2": [-10.7, -6.9], "optB88-vdW": [-13.8, -9.4, -6.5]}}, "notes_on_the_results": {"doubts": ["The program warned of the cell with 4 molecules (density in vacuum).", "The program warned of the cell with 5 molecules (density in vacuum).", "The program warned of the cell with 6 molecules (density in vacuum).", "The program warned of the cell with 7 molecules (density in vacuum).", "The program warned of the cell with 8 molecules (density in vacuum).", "The program warned of the cell with 9 molecules (density in vacuum).", "The program warned of the layer with a hole (density in vacuum)."]}}, "SiO₂": {"form": "a layer of C₆H₆N from aniline, held by N–Si bonds, in place of some of the face's OH (aniline + OH* → C₆H₆N* + H₂O)", "molecules_in_the_cell": 5, "molecules_per_nm2": 3.4, "bonds_to_the_face": {"N–Si": {"mean_Å": 1.7}}, "hydrogen_bonds": {"the face's O–H to its N": {"for_each_molecule": 0.2, "mean_Å": 1.78}, "its N–H to the face's O": {"for_each_molecule": 0.2, "mean_Å": 2.17}}, "share_of_the_face_hidden_from_above": 0.81, "widest_opening_from_above_Å": 3.2, "widest_opening_with_one_missing_Å": 4.3, "energy_of_adding_the_first_eV": {"r²SCAN+rVV10": 0.11, "rev-vdW-DF2": 0.12, "optB88-vdW": -0.07, "HSE06-D3(BJ)": -0.05, "ωB97M-V": 0.0, "spread": "0.19 eV (173%)"}, "notes_on_the_results": {"doubts": ["By r²SCAN+rVV10 this form wouldn't be taken up in 100 s at 100 Pa and then stay for a second, between 100 and 300 °C, so the layer may not form.", "At 200 °C, with the inhibitor at 100 Pa and what it gives off at 0.1 Pa, this layer's free energy is about 0.4 eV a cell above that of a layer of 1 molecule, by r²SCAN+rVV10 and a lone molecule's thermal terms. So it would fill only with more of the inhibitor, or less of that gas."]}}}, "precursor_on_a_full_layer": {"TiN(100)": {"cell": "1.78 nm², with 264 atoms in the slab and its layer, 2×2 k-points and a cutoff of 510 eV", "whole_molecule": {"held_by": "no bond or hydrogen bond, going by distances", "shortest_distances_Å": {"its N to an inhibitor's H": 2.47}, "bader_charge_of_the_bound_molecule_e": 0.0, "binding_energy_eV": {"r²SCAN+rVV10": -0.75, "rev-vdW-DF2": -0.68, "optB88-vdW": -1.03, "spread": "0.35 eV (47%)"}, "vibrations": "estimated", "desorption": {"log10_rate_constant_per_second": {"r²SCAN+rVV10": [12.9, "at once", "at once"], "rev-vdW-DF2": ["at once", "at once", "at once"], "optB88-vdW": [9.6, 11.7, 13.1]}}}}, "SiO₂": "It wasn't calculated, since this layer isn't shown to stay at any of these temperatures, by any of the methods."}, "precursor_on_a_layer_with_one_molecule_missing": {"TiN(100)": {"cell": "1.78 nm², with 251 atoms in the slab and its layer, 2×2 k-points and a cutoff of 510 eV", "whole_molecule": {"held_by": "no bond or hydrogen bond, going by distances", "shortest_distances_Å": {"its H to an inhibitor's H": 2.09}, "height_of_its_Co_above_the_undisturbed_layer's_highest_heavy_atom_Å": 2.9, "bader_charge_of_the_bound_molecule_e": -0.01, "binding_energy_eV": {"r²SCAN+rVV10": -0.84, "rev-vdW-DF2": -0.68, "optB88-vdW": -1.07, "spread": "0.39 eV (46%)"}, "vibrations": "estimated", "desorption": {"log10_rate_constant_per_second": {"r²SCAN+rVV10": [11.8, "at once", "at once"], "rev-vdW-DF2": ["at once", "at once", "at once"], "optB88-vdW": [9.2, 11.4, 12.8]}}}, "fastest_reaction_by_r²SCAN+rVV10_at_250_C": {"equation": "[C₆H₅N]H* + Co(iPr-amd)₂ → [C₆H₅N]Co(iPr-amd)* + HiPr-amd, where the inhibitor's group is in square brackets", "doubts": ["Its way in between the inhibitors wasn't followed all the way from the gas, and may have a higher point."], "sort": "an attack at the inhibitor's own N–H", "lengths_at_its_top_Å": {"N–H, parting": 1.43, "H–N, forming": 1.27, "Co–N, forming": 3.11}, "reaction_energy_with_the_by_product_in_the_gas_eV": {"r²SCAN+rVV10": 1.35, "rev-vdW-DF2": 0.99, "optB88-vdW": 0.74, "spread": "0.61 eV (45%)"}, "vibrations": "estimated", "log10_prefactor_per_second_at_250_C": 8.6}, "other_reactions": [{"equation": "Co(iPr-amd)₂ → C₁₆H₃₃CoN₄* + H*, by C–H scission, with the H going to the face's N", "doubts": ["Some of these results are doubtful; see the notes after them."], "r²SCAN+rVV10": {"reaction_energy_eV": 1.46}, "notes_on_the_results": {"doubts": ["At 250 °C its product mostly falls back.", "Its saddle wasn't followed down to the reactants and the products."]}}]}, "SiO₂": "It wasn't calculated, since this layer isn't shown to stay at any of these temperatures, by any of the methods."}, "run_times": {"about": "Measured hours of all the calculations that this pair draws on, most of which other records share. A card is a GPU.", "programs": ["dft", "dft", "PET-MAD-S 1.6.0", "dft-python", "simple-dftd3 1.7"], "r²SCAN+rVV10": {"core_hours": 7755.82}, "rev-vdW-DF2": {"core_hours": 226.1}, "optB88-vdW": {"core_hours": 221.45}, "HSE06-D3(BJ)": {"core_hours": 37.67, "card_hours": 0.09}, "ωB97M-V": {"core_hours": 91.15, "card_hours": 0.17}, "searches, and other runs": {"core_hours": 923.54, "card_hours": 0.23}}}